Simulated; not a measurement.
{"formula": "RuOF", "space_group": "P2_1/c", "property": "optical response and colour of a metal", "method": {"name": "r²SCAN", "program": "dft", "known_error": "In our tests on 21 metals, its reflectance near 633 nm missed the measured one by 4 percentage points in the median, but by 19 to 28 in copper, TiN and AuAl₂, and in an earlier test by 38 in VN."}, "notes": ["The spectrum is that of independent particles, without local fields or spin–orbit coupling. The free electrons' damping isn't calculated, but taken as 0.1 eV. The transitions between bands are smeared by 0.1 eV, and their lifetimes, which would smooth peaks and dips, are left out.", "A reflectance is a flat surface's at normal incidence, and the colour is that of its mirror reflection in daylight. They and ε are means over polarisations. The film is free-standing and has that mean ε, and the sunlight is AM1.5G. The sphere is far smaller than the wavelength, and a value for a range is a mean over photon energy.", "Correlation, which makes the electrons of a narrow d band heavier, is left out, so the real plasma energies are probably lower.", "The lowest plasmon is taken as the first energy at which ε₁ rises through zero with an ε₂ under 2, or under 5 if that zero is sharp. The strongest peak of energy loss can lie far higher. Over 8 eV ε₁ often grazes zero, so the plasmon can be many eV wide, and another zero could have counted. Its energy hasn't been tested against measurement."], "structure": {"cell": {"a": 5.039, "b": 4.688, "c": 5.66, "beta": 98.92}, "sites": [["Ru", "4e", 0.2364, 0.0272, 0.3654], ["O", "4e", 0.0849, 0.1976, 0.6352], ["F", "4e", 0.4061, 0.7115, 0.6092]], "relaxed_in": "r²SCAN", "starting_structure": "a calculated one from the Open Quantum Materials Database"}, "values": {"unscreened_plasma_energy_of_free_electrons_eV": 1.68, "least_unscreened_plasma_energy_over_polarisations_eV": 1.03, "polarisation_of_plasmon_and_onset": "in the direction in which the crystal conducts best", "lowest_plasmon_eV": 10.72, "interband_onset_eV": null, "reflectance_percent": {"450 nm": 29, "550 nm": 34, "633 nm": 37, "650 nm": 38}, "permittivity_at_633_nm": {"ε1": 2.0, "ε2": 7.4}, "interband_ε2": {"0.5 eV": 46, "0.75 eV": 21, "1 eV": 14, "1.25 eV": 13, "1.5 eV": 9.5, "2 eV": 7.5, "3 eV": 5.1, "5 eV": 2.4}, "colour_CIELAB": {"L*": 65, "a*": 3, "b*": 7, "C*": 8}, "sunlight_absorbed_by_an_opaque_piece_percent": 59, "daylight_through_a_10_nm_film_percent": 51, "width_of_hyperbolic_range_eV": 0.0, "absorption_of_a_small_sphere_in_water_um2_per_um3": {"400 to 700 nm": 24, "700 to 1350 nm": 9.5}, "mean_interband_ε2_from_800_to_2500_nm": 18}, "ground_state": {"method": "r²SCAN", "program": "dft", "energy_above_hull_meV_per_atom": 105, "magnetic_order": "none"}, "notes_on_the_results": {"notes": ["The free electrons' plasma energy is 1.68 eV (2.4 at 40° from a, 1.2 at 31° from c and 1.0 along b). The plasmon is given for light polarised in the direction in which the crystal conducts best. That polarisation's ε₁ first rises through zero at 2.36 eV, but with an ε₂ of 4.6 that is too damped to count as a plasmon. With such a loss a zero counts only if its width is under a fifth of its energy, and this one's width is 0.80 eV. The lowest zero that is sharp, or has little loss, is the plasmon at 10.72 eV.", "For light polarised in the direction in which the crystal conducts best, the ε₂ of the transitions between bands is already over 1 at 0.3 eV, the lowest energy that is looked at, so no onset is given. A clear window, in which it stays under 1 just above the plasmon, is looked for only where the plasmon lies under 5 eV.", "At 633 nm, by axis, ε is −3.3 + 6.1i at 32° from a, 3.4 + 7.3i at 23° from c and 5.9 + 8.9i along b. Depending on the polarisation, the reflectance runs from 31 to 47%, a contrast of 16 points.", "Between 0.5 and 5 eV, a small sphere of it in water absorbs with its most prominent peak at 4.88 eV, where its cross-section for each volume is 64 μm² per μm³ and ε is 0.17 + 2.5i for the polarisation that absorbs most. The sphere's plasmon needs ε₁ near −3.5 and a small ε₂.", "From 0.3 eV, the lowest energy that is looked at, to 2.36 eV, ε₁ is negative for one polarisation and positive for another, and that is the widest of several such stretches. But to count as hyperbolic it has to be larger in size than ε₂ in both, and no such range is 0.05 eV wide. Within that stretch it comes nearest at 1.58 eV, where ε is −7.1 + 9.2i at 31° from a and 5.6 + 7.2i along b."]}, "run_times": {"this_property": ["r²SCAN single point with independent-particle optics (12 atoms, 480 k-points, 240-point k-mesh for the optics, 123 bands, k·p interpolation between the k-points): 26 s on 16 vCPUs (AMD EPYC)."]}}